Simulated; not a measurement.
{"formula": "ThPaSbN2", "space_group": "I4mm", "property": "relaxed structure and formation energy", "method": {"name": "r²SCAN", "program": "dft", "known_error": "On compounds of Pa to Cm in our tests, with or without rVV10, it missed over 50 measured formation enthalpies by 0.07 to 0.08 eV per atom and 147 volumes by 2.2% on average. Its competing phases and elements may have used any of our builds. Put on one zero, their energies agreed within 0.13 meV per atom in nine of ten, but about one magnetic run in fifty ended in another state."}, "notes": ["A learned potential took the relaxation's first steps, and DFT finished it. No distortion of lower symmetry was looked for, except any that an order of spins or orbitals brings, so the crystal may be unstable against one.", "The values with spin–orbit coupling rest on a further run, with no atom moved. All the others leave it out. With Pa to Cm we haven't tested the coupling's effect on the formation energy against measurement, and it can differ much between functionals and between programs.", "The hull is built from a list of measured and predicted phases of these elements, in the same method. Most of those were relaxed by a learned potential and then loosely by DFT, which in a few left the potential's cell as it was.", "In our tests the cohesive energies of Th to Cm missed by up to 1 eV per atom.", "Our list of phases has no other structure of this formula, so none was compared.", "Few compounds of Pa have been made, so a missing competing phase is likelier than usual.", "Thorium and protactinium have no stable isotopes, so this crystal is radioactive.", "Its two gaps alone don't show whether spin–orbit coupling has inverted the bands.", "With spin–orbit coupling a gap in r²SCAN is usually too narrow, unless the bands are inverted, so it needn't be nearer the real one than the gap without."], "caution": "Some of these results are doubtful; see the notes after them.", "structure": {"cell": {"a": 3.99, "c": 12.734}, "sites": [["Th", "2a", 0, 0, 0], ["Pa", "2a", 0, 0, 0.3161], ["Sb", "2a", 0, 0, 0.6606], ["N", "4b", 0, 0.5, 0.3984]], "relaxed_in": "r²SCAN", "before_relaxation": {"source": "a calculated one from the Alexandria database", "space_group": "I4mm", "cell": {"a": 4, "c": 12.719}, "sites": [["Th", "2a", 0, 0, 0], ["Pa", "2a", 0, 0, 0.3158], ["Sb", "2a", 0, 0, 0.6605], ["N", "4b", 0, 0.5, 0.3982]]}}, "values": {"formation_energy_eV_per_atom": -1.819, "energy_above_hull_meV_per_atom": 0, "cohesive_energy_eV_per_atom": 6.71, "band_gap_eV": 0.43, "gap_is_direct": false, "least_direct_gap_eV": 0.47, "density_g_per_cm3": 10.04, "volume_Å3_per_atom": 20.27, "magnetic_order": "none", "formation_energy_with_spin_orbit_eV_per_atom": -1.836, "band_gap_with_spin_orbit_eV": 0.2, "least_direct_gap_with_spin_orbit_eV": 0.27, "dimensions_of_bonding": 3, "is_polar": true, "nearest_neighbours_Å": {"Pa–N": 2.25, "Th–N": 2.38, "Pa–Sb": 3.45}, "neighbours": {"Th": "4 N at 2.38 Å, 4 Sb at 3.48 Å, 4 Pa at 3.67 Å and 4 Th at 3.99 Å", "Pa": "4 N at 2.25 Å, 4 Sb at 3.45 Å and 4 Th at 3.67 Å", "Sb": "4 Pa at 3.45 Å and 4 Th at 3.48 Å", "N": "2 Pa at 2.25 Å and 2 Th at 2.38 Å"}, "shortest_distances_of_other_pairs_Å": {"Pa–Pa": 3.99, "Sb–Sb": 3.99}, "lowest_mixture_of_other_formulas": [{"formula": "Pa3SbN4", "space_group": "P4/mmm", "share_of_atoms": 0.533, "formation_energy_eV_per_atom": -1.867, "structure_is_from": "Alexandria"}, {"formula": "Th3Sb2N2", "space_group": "C2/m", "share_of_atoms": 0.467, "formation_energy_eV_per_atom": -1.622, "structure_is_from": "Alexandria"}], "energy_above_that_mixture_meV_per_atom": -67}, "notes_on_the_results": {"notes": ["With a gap as narrow as this crystal's, r²SCAN can put the wrong valley lowest, as it does in Ge.", "Through its 4 N, Th shares edges with 4 Pa, and corners with 4 Th (Th–N–Th 114°). Through its 4 N, Pa shares edges with 4 Th, and corners with 4 Pa (Pa–N–Pa 125°). That count leaves out Sb.", "The formation energy is relative to fcc Th, tetragonal Pa, rhombohedral Sb and N₂ molecules.", "The relaxed crystal is itself among the listed phases, one from Alexandria.", "No moments survive from a start with parallel spins.", "The band gap is indirect, from Γ to the zone-boundary point k = (0, 0, 1). The least direct gap lies at Γ. Here k is in the reciprocal axes of the conventional cell.", "In r²SCAN, a gap as narrow as this crystal's is often half the real one, or less."]}, "run_times": {"relaxation_and_ground_state": ["The learned potential PET-MAD, first guess at the structure, which DFT may not use (5 atoms): 10 s on 4 vCPUs (AMD EPYC).", "r²SCAN single point, 4 runs (5 atoms): from 7 s (147 k-points) to 21 s (512 k-points) on 4 vCPUs (Intel Xeon), summing to 59 s.", "r²SCAN relaxation (5 atoms, 200 k-points, 6 steps): 25 s on 4 vCPUs (Intel Xeon).", "r²SCAN single point with band energies, 2 runs (5 atoms, 243 k-points): 14 s (bands at 19 k-points) and 17 s (bands at 127 k-points) on 4 vCPUs (Intel Xeon).", "r²SCAN+SOC single point with band energies (5 atoms, 147 k-points, bands at 8 k-points): 16 s on 4 vCPUs (Intel Xeon).", "r²SCAN+SOC single point with band energies (5 atoms, 147 k-points, with a search for the band edges over many further k-points): 15 s on 16 vCPUs (Intel Xeon).", "Together these used 13 vCPU-minutes."]}}